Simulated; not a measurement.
{"material": "amorphous SiO₂/largely crystalline HfO₂ with an oxide layer of 75% Mg and 25% Zr", "family": "dipole layers between amorphous silica and largely crystalline hafnia", "design": {"dopant": "Zr", "codopant": "Mg", "share": 75}, "added_cations_1e14_per_cm2": {"Mg": 5.44, "Zr": 1.81}, "method": "Learned potentials made this structure. NEP89 quenched the two films, and PET-MAD relaxed them, and then, with every mass set to 25 u, melted the middle of the stack at 5000 K, held it at 3200 K for 4.5 ps, cooled it to 1400 K in 9 ps and then to 100 K, and relaxed it. r²SCAN at 500 eV (PAW, Γ point, dipole correction) then relaxed it for up to 12 steps, towards 0.12 eV/Å. Atoms tagged 0 stayed where the potentials put them, and those tagged 2 moved as one body. The undoped stacks' and crystalline oxides' values were calculated beforehand in the DFT code, with the same PAW files. A threshold shift is the vacuum step of a blank, which is the same stack with a layer of HfO₂, less this stack's.", "check_against_measurements": "This method missed its check: for six elements, differences between mean shifts were 0.32 V off, where 0.25 was allowed and predicting no change gives 0.44. That supports a large change's direction, and not its size. The other quantities are unchecked. No measured shift was compared for Zr.", "limits": "There is no silicon channel, gate metal or fixed charge, and the layer was put at the interface by hand. The potentials have no explicit long-range electrostatics. PET-MAD's energies favour large dipoles more than r²SCAN's do, so it probably exaggerates differences between layers. The slab's free faces can set its gap. The melt's height is fixed by an assumed volume for each oxide, which the added thickness mostly repeats.", "note": "This is one small glass. Its step scatters from glass to glass by 0.6 to 1.2 V, depending on the layer, so only the mean of many is a prediction. A state's shares are as the DFT code divides it among the atoms, and another division would give other shares.", "zero_of_the_shifts": "The blank only adds HfO₂ to HfO₂, which should shift nothing, yet its vacuum step lies 0.26 ± 0.05 V from that of the stack with no layer, for an unknown cause. So the zero of these shifts is unsure by about that much, and those from the blank were mostly more negative than the measured ones. This layer's mean shift is negative from the blank and positive from the stack with no layer, so the calculation doesn't show which way it moves a threshold.", "threshold_shift_of_all_cells_V": {"mean": -0.155, "standard_error": 0.074, "cells": 128, "mean_from_the_stack_with_no_layer": 0.11}, "r2SCAN": {"vacuum_step_hafnia_less_silica_eV": -1.792, "slab_gap_eV": 3.466, "highest_filled_state_shares": {"Si": 0.04, "O": 0.95, "Hf": 0.0, "Mg": 0.02, "Zr": 0.0}, "lowest_empty_state_shares": {"Si": 0.0, "O": 0.35, "Hf": 0.24, "Mg": 0.01, "Zr": 0.4}, "threshold_shift_V": 0.551, "largest_force_left_eV_per_angstrom": 0.119, "dopants": {"Mg": {"effective_coordination_number": 3.95, "oxygen_bond_angstrom": 2.043, "share_of_its_oxygens_on_Si": 0.65, "share_of_its_oxygens_on_Hf": 0.45}, "Zr": {"effective_coordination_number": 5.59, "oxygen_bond_angstrom": 2.102, "share_of_its_oxygens_on_Si": 0.18, "share_of_its_oxygens_on_Hf": 0.82}}, "Si_O_Si_bridges": 40, "oxygens_on_one_Si": 16, "O_O_bonds": 0}, "structure_from_the_learned_potentials": {"cell_angstrom": [10.5, 10.5, 28.0], "elements": "Si Si O O O O Si Si O Si Si Si O O Si O O O O O Si Si Si O Si Si O O Si Si O Si O O O O O Si Si O O O O O O O O O O O Si O Si O O O Si O O O Si O O O O O O O O Si Si O O O O O Hf Hf Hf O O O Hf O O O O O Hf O Hf O Hf O O O O Hf O O Hf O Hf Hf Hf O O Hf Hf O Hf O O O O O Hf O O O O O Hf Hf Hf O Hf O Hf O O O O O O Hf O O O O O Hf O Hf Mg O Mg Mg Mg O O O Zr O O Mg O O Mg O Zr O", "tags": "111011101000100000101010100111110001000011100110010010100101111001100101112111111212122221212121122212221112112222121112212121122211112222221121111111111111111111", "positions_angstrom": [[4.581, 0.066, 11.931], [8.012, 1.119, 9.062], [1.847, 5.686, 9.377], [2.651, 1.291, 7.074], [5.136, 1.436, 11.395], [6.095, 2.182, 14.678], [3.698, 5.786, 13.628], [8.625, 1.405, 5.965], [8.966, 10.403, 12.94], [2.862, 2.906, 7.005], [1.826, 6.92, 8.358], [10.411, 3.842, 5.915], [3.507, 6.106, 15.255], [6.499, 3.457, 7.238], [7.624, 4.631, 7.282], [4.256, 3.054, 6.084], [7.015, 5.874, 6.458], [8.949, 10.359, 5.542], [5.897, 9.336, 12.204], [7.37, 8.236, 5.417], [7.464, 2.766, 14.019], [3.783, 0.12, 7.112], [2.6, 4.342, 9.816], [3.461, 9.398, 6.081], [9.036, 1.222, 12.031], [7.291, 8.768, 8.623], [8.755, 1.414, 7.608], [0.978, 5.852, 19.022], [7.305, 5.894, 14.415], [7.717, 3.994, 10.143], [10.393, 2.094, 12.147], [0.784, 5.902, 13.609], [2.096, 7.242, 5.212], [6.136, 8.044, 7.733], [7.091, 1.838, 5.479], [10.455, 7.273, 13.63], [9.135, 4.276, 6.828], [0.604, 6.722, 5.699], [6.324, 7.329, 6.269], [3.176, 3.6, 8.463], [4.06, 0.311, 13.454], [4.659, 6.952, 12.939], [7.369, 2.486, 9.608], [7.843, 4.937, 8.846], [9.776, 2.42, 5.333], [7.546, 8.13, 10.063], [1.867, 8.284, 9.288], [1.421, 3.504, 6.498], [3.222, 7.095, 7.535], [6.508, 4.561, 11.038], [3.409, 7.758, 6.056], [8.639, 8.682, 7.664], [5.782, 8.1, 13.29], [4.869, 7.239, 5.548], [4.384, 7.653, 9.993], [10.0, 7.893, 5.434], [8.78, 8.806, 6.015], [3.432, 9.791, 11.099], [7.026, 10.352, 8.871], [7.799, 2.191, 12.538], [0.08, 3.614, 11.559], [0.891, 5.405, 15.182], [1.432, 3.563, 10.68], [5.224, 0.85, 6.888], [3.758, 9.966, 8.573], [9.231, 3.964, 10.751], [3.886, 4.603, 10.729], [0.204, 5.249, 5.078], [0.657, 6.54, 7.316], [3.391, 8.857, 9.729], [5.748, 2.313, 6.366], [8.819, 0.626, 10.482], [6.083, 7.789, 17.41], [6.268, 2.35, 19.151], [7.926, 2.396, 22.916], [6.155, 6.046, 15.565], [7.318, 5.938, 17.539], [4.902, 4.041, 18.79], [4.577, 7.647, 16.164], [0.947, 9.312, 19.065], [3.184, 0.234, 18.011], [2.676, 5.9, 22.91], [10.015, 7.586, 18.836], [10.368, 2.398, 22.859], [3.562, 2.141, 15.96], [7.928, 5.894, 22.911], [2.67, 9.399, 22.914], [10.322, 7.651, 20.902], [9.073, 7.647, 22.489], [8.724, 2.458, 15.042], [6.486, 9.395, 21.389], [0.96, 2.42, 19.301], [9.074, 0.644, 22.491], [3.021, 7.461, 17.46], [7.599, 4.142, 21.099], [8.215, 9.242, 15.494], [0.396, 9.56, 15.548], [3.82, 0.647, 22.489], [5.072, 0.646, 20.904], [7.601, 0.643, 21.103], [2.292, 2.309, 17.67], [5.073, 7.645, 20.902], [3.82, 7.648, 22.486], [3.822, 4.148, 22.491], [10.061, 0.665, 18.783], [6.284, 9.702, 19.224], [3.741, 2.401, 19.081], [1.237, 5.9, 21.383], [7.456, 9.385, 17.511], [6.182, 5.621, 19.128], [6.486, 5.894, 21.388], [7.6, 7.647, 21.101], [5.072, 4.146, 20.906], [10.324, 0.647, 20.903], [8.942, 9.402, 18.934], [10.369, 5.899, 22.856], [1.897, 5.794, 17.019], [8.619, 0.696, 17.165], [4.36, 4.324, 13.547], [2.35, 7.651, 21.095], [2.351, 0.65, 21.097], [0.868, 0.874, 17.249], [6.485, 2.393, 21.389], [7.509, 2.383, 17.479], [1.234, 9.4, 21.384], [8.908, 2.397, 18.984], [4.923, 0.642, 18.844], [10.364, 9.4, 22.858], [1.237, 2.399, 21.386], [2.675, 2.399, 22.915], [7.265, 4.382, 13.83], [8.562, 7.568, 17.311], [8.534, 4.168, 17.219], [5.977, 3.841, 17.067], [5.111, 9.395, 22.856], [9.073, 4.144, 22.486], [5.117, 2.395, 22.863], [5.119, 5.899, 22.862], [7.922, 9.396, 22.922], [2.351, 4.149, 21.099], [3.3, 4.456, 17.61], [10.038, 4.141, 18.825], [10.323, 4.145, 20.901], [9.7, 7.928, 15.408], [9.319, 0.36, 15.116], [0.531, 7.479, 16.998], [5.227, 6.074, 10.511], [7.89, 9.311, 11.506], [4.827, 3.704, 15.395], [2.256, 6.018, 12.952], [8.883, 5.858, 19.04], [0.736, 3.871, 17.161], [4.604, 0.549, 15.284], [7.158, 7.157, 13.34], [5.533, 8.787, 14.719], [9.807, 4.184, 15.613], [3.477, 9.412, 15.876], [5.994, 0.59, 17.012], [5.028, 3.347, 11.749], [0.089, 4.626, 12.849], [1.804, 9.388, 17.091], [8.702, 5.966, 15.232]]}, "structure_after_r2SCAN": {"cell_angstrom": [10.5, 10.5, 28.0], "elements": "Si Si O O O O Si Si O Si Si Si O O Si O O O O O Si Si Si O Si Si O O Si Si O Si O O O O O Si Si O O O O O O O O O O O Si O Si O O O Si O O O Si O O O O O O O O Si Si O O O O O Hf Hf Hf O O O Hf O O O O O Hf O Hf O Hf O O O O Hf O O Hf O Hf Hf Hf O O Hf Hf O Hf O O O O O Hf O O O O O Hf Hf Hf O Hf O Hf O O O O O O Hf O O O O O Hf O Hf Mg O Mg Mg Mg O O O Zr O O Mg O O Mg O Zr O", "tags": "111011101000100000101010100111110001000011100110010010100101111001100101112111111212122221212121122212221112112222121112212121122211112222221121111111111111111111", "positions_angstrom": [[4.655, -0.037, 11.853], [8.027, 1.1, 9.045], [1.856, 5.688, 9.383], [2.651, 1.291, 7.074], [5.189, 1.344, 11.323], [6.162, 1.982, 14.555], [3.747, 5.639, 13.482], [8.625, 1.405, 5.965], [9.084, 10.278, 12.838], [2.862, 2.906, 7.005], [1.826, 6.92, 8.358], [10.411, 3.842, 5.915], [3.546, 5.976, 15.1], [6.499, 3.457, 7.238], [7.624, 4.631, 7.282], [4.256, 3.054, 6.084], [7.015, 5.874, 6.458], [8.949, 10.359, 5.542], [5.959, 9.228, 12.119], [7.37, 8.236, 5.417], [7.522, 2.582, 13.906], [3.783, 0.12, 7.112], [2.622, 4.347, 9.803], [3.461, 9.398, 6.081], [9.128, 1.103, 11.932], [7.291, 8.768, 8.623], [8.755, 1.414, 7.608], [1.072, 5.64, 18.871], [7.352, 5.718, 14.262], [7.75, 3.962, 10.121], [10.464, 1.994, 12.059], [0.836, 5.778, 13.486], [2.096, 7.242, 5.212], [6.136, 8.044, 7.733], [7.091, 1.838, 5.479], [10.503, 7.143, 13.466], [9.135, 4.276, 6.828], [0.604, 6.722, 5.699], [6.324, 7.329, 6.269], [3.176, 3.6, 8.463], [4.13, 0.188, 13.373], [4.709, 6.818, 12.808], [7.38, 2.458, 9.603], [7.843, 4.937, 8.846], [9.776, 2.42, 5.333], [7.548, 8.072, 10.031], [1.87, 8.276, 9.282], [1.421, 3.504, 6.498], [3.222, 7.095, 7.535], [6.552, 4.521, 11.028], [3.409, 7.758, 6.056], [8.639, 8.682, 7.664], [5.843, 7.958, 13.164], [4.869, 7.239, 5.548], [4.405, 7.609, 9.932], [10.0, 7.893, 5.434], [8.78, 8.806, 6.015], [3.465, 9.709, 11.076], [7.026, 10.352, 8.871], [7.866, 2.03, 12.428], [0.115, 3.52, 11.496], [0.946, 5.314, 15.067], [1.477, 3.526, 10.646], [5.224, 0.85, 6.888], [3.758, 9.966, 8.573], [9.276, 3.903, 10.693], [3.927, 4.594, 10.692], [0.204, 5.249, 5.078], [0.657, 6.54, 7.316], [3.41, 8.816, 9.691], [5.748, 2.313, 6.366], [8.899, 0.567, 10.388], [6.179, 7.578, 17.256], [6.371, 2.141, 18.983], [8.017, 2.175, 22.742], [6.195, 5.85, 15.406], [7.42, 5.742, 17.38], [5.008, 3.835, 18.618], [4.656, 7.46, 16.031], [1.047, 9.126, 18.912], [3.29, 0.048, 17.832], [2.767, 5.68, 22.736], [10.106, 7.387, 18.677], [10.459, 2.178, 22.685], [3.635, 1.987, 15.815], [8.019, 5.674, 22.737], [2.76, 9.179, 22.739], [10.413, 7.431, 20.728], [9.164, 7.427, 22.314], [8.774, 2.272, 14.934], [6.577, 9.175, 21.214], [1.05, 2.214, 19.132], [9.164, 0.424, 22.317], [3.114, 7.28, 17.334], [7.69, 3.922, 20.925], [8.294, 9.035, 15.325], [0.482, 9.364, 15.409], [3.911, 0.426, 22.315], [5.163, 0.425, 20.73], [7.692, 0.423, 20.929], [2.38, 2.122, 17.504], [5.164, 7.424, 20.728], [3.911, 7.428, 22.312], [3.913, 3.927, 22.316], [10.161, 0.46, 18.609], [6.369, 9.49, 19.056], [3.839, 2.202, 18.907], [1.327, 5.68, 21.209], [7.545, 9.178, 17.365], [6.286, 5.408, 18.964], [6.577, 5.674, 21.214], [7.691, 7.426, 20.927], [5.163, 3.926, 20.732], [10.414, 0.426, 20.729], [9.04, 9.196, 18.778], [10.46, 5.679, 22.682], [1.994, 5.627, 16.877], [8.722, 0.482, 17.01], [4.41, 4.178, 13.424], [2.441, 7.43, 20.92], [2.442, 0.43, 20.923], [0.965, 0.689, 17.078], [6.576, 2.172, 21.215], [7.624, 2.184, 17.298], [1.324, 9.18, 21.209], [9.007, 2.196, 18.807], [5.024, 0.452, 18.681], [10.455, 9.18, 22.684], [1.328, 2.178, 21.211], [2.766, 2.179, 22.74], [7.317, 4.192, 13.714], [8.65, 7.373, 17.162], [8.646, 3.978, 17.054], [6.079, 3.626, 16.9], [5.202, 9.175, 22.682], [9.164, 3.924, 22.312], [5.208, 2.175, 22.688], [5.21, 5.679, 22.688], [8.012, 9.176, 22.747], [2.442, 3.928, 20.925], [3.408, 4.295, 17.463], [10.138, 3.936, 18.649], [10.414, 3.924, 20.726], [9.785, 7.739, 15.264], [9.408, 0.16, 14.965], [0.623, 7.299, 16.863], [5.279, 6.05, 10.484], [8.008, 9.184, 11.479], [4.913, 3.524, 15.237], [2.3, 5.862, 12.811], [8.98, 5.654, 18.874], [0.842, 3.671, 16.98], [4.671, 0.376, 15.19], [7.202, 6.985, 13.193], [5.618, 8.616, 14.606], [9.893, 4.011, 15.432], [3.549, 9.208, 15.724], [6.095, 0.392, 16.859], [5.071, 3.262, 11.619], [0.104, 4.476, 12.822], [1.897, 9.19, 16.932], [8.747, 5.794, 15.082]]}, "run_times": ["melt and quench of 2 cells with the learned potential PET-MAD, 64 runs (162 atoms): 2,016 to 4,498 s each on 4 vCPUs (AMD EPYC, Intel Xeon).", "r²SCAN relaxation, 128 runs (162 atoms): 100 to 1,011 s each on 16 vCPUs (AMD EPYC, Intel Xeon).", "HSE06 single point, 4 runs (162 atoms): 415 to 846 s each on 16 vCPUs (AMD EPYC, Intel Xeon)."]}